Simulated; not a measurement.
{"formula": "C10H18MnN2O8", "space_group": "P2_1/c", "property": "electric field gradients and quadrupole couplings", "method": {"name": "r²SCAN+rVV10", "program": "dft", "known_error": "In our tests on 74 crystals, none a known magnet or with a U, 83 quadrupole couplings lay typically 10% from the measured ones, but small ones can be far off, and in four salts with nearly degenerate d orbitals Fe's Mössbauer splittings were mostly 1.6 to 3 times too large."}, "notes": ["The gradients are for atoms at rest. Vzz is the tensor's principal value of largest size. A coupling is the size of eQVzz/h, for the isotope's tabulated quadrupole moment Q (Stone, IAEA, INDC(NDS)-0833, 2021). A site's number counts its element's sites in the structure's order.", "The gradients are those of the magnetic state, whose order, uneven filling of the orbitals or slight distortion can give a site a gradient or an asymmetry that the structure's symmetry forbids. Where it makes a site's atoms differ, the largest is given. An NQR line leaves out the hyperfine field of that order, which would split it.", "Our tests had no ²H, and no ¹⁴N in a molecule. Where water or a CH₃, NH₃ or NH₄ group turns, a measured coupling is an average, and can be far smaller.", "The remaining notes are on the crystal's structure and ground state.", "Without a U, the gap in r²SCAN+rVV10 of a compound with moments on an open d shell can be several times too narrow.", "r²SCAN+rVV10 can choose the wrong magnetic order, or give one to a crystal that really has none."], "caution": "Some of these results are doubtful; see the notes after them.", "structure": {"cell": {"a": 8.387, "b": 11.926, "c": 8.032, "beta": 115.36}, "sites": [["N", "4e", 0.4284, 0.2171, 0.0145], ["H", "4e", 0.1281, 0.663, 0.7503], ["H", "4e", 0.1207, 0.7136, 0.5635], ["H", "4e", 0.165, 0.2434, 0.9316], ["H", "4e", 0.3302, 0.125, 0.4063], ["H", "4e", 0.3097, 0.6834, 0.3063], ["H", "4e", 0.3781, 0.626, 0.5292], ["H", "4e", 0.4529, 0.5647, 0.3737], ["H", "4e", 0.4724, 0.665, 0.1086], ["H", "4e", 0.5376, 0.124, 0.6072], ["Mn", "2a", 0, 0, 0], ["C", "4e", 0.0102, 0.0351, 0.3864], ["C", "4e", 0.038, 0.5772, 0.9696], ["C", "4e", 0.2693, 0.1798, -0.0142], ["C", "4e", 0.4191, 0.6431, 0.4197], ["C", "4e", 0.4568, 0.1669, 0.4781], ["O", "4e", 0.0236, 0.0792, 0.2517], ["O", "4e", 0.0844, 0.6704, 0.9331], ["O", "4e", 0.1493, 0.6454, 0.6408], ["O", "4e", 0.2389, 0.0815, 0.0158]], "relaxed_in": "r²SCAN+rVV10", "starting_structure": "a measured one from the Crystallography Open Database"}, "values": {"sites": {"N": {"Vzz_1e21_V_per_m2": -7.16, "asymmetry": 0.1, "isotope": "14N", "quadrupole_coupling_size_MHz": 3.54, "highest_NQR_line_MHz": 2.74}, "H1": {"Vzz_1e21_V_per_m2": 2.94, "asymmetry": 0.13, "isotope": "2H", "quadrupole_coupling_size_MHz": 0.203, "highest_NQR_line_MHz": 0.159}, "H2": {"Vzz_1e21_V_per_m2": 3.06, "asymmetry": 0.12, "isotope": "2H", "quadrupole_coupling_size_MHz": 0.212, "highest_NQR_line_MHz": 0.165}, "H3": {"Vzz_1e21_V_per_m2": 2.52, "asymmetry": 0.09, "isotope": "2H", "quadrupole_coupling_size_MHz": 0.174, "highest_NQR_line_MHz": 0.134}, "H4": {"Vzz_1e21_V_per_m2": 2.69, "asymmetry": 0.08, "isotope": "2H", "quadrupole_coupling_size_MHz": 0.186, "highest_NQR_line_MHz": 0.143}, "H5": {"Vzz_1e21_V_per_m2": 2.77, "asymmetry": 0.07, "isotope": "2H", "quadrupole_coupling_size_MHz": 0.191, "highest_NQR_line_MHz": 0.147}, "H6": {"Vzz_1e21_V_per_m2": 2.68, "asymmetry": 0.07, "isotope": "2H", "quadrupole_coupling_size_MHz": 0.185, "highest_NQR_line_MHz": 0.142}, "H7": {"Vzz_1e21_V_per_m2": 2.8, "asymmetry": 0.05, "isotope": "2H", "quadrupole_coupling_size_MHz": 0.194, "highest_NQR_line_MHz": 0.148}, "H8": {"Vzz_1e21_V_per_m2": 2.75, "asymmetry": 0.08, "isotope": "2H", "quadrupole_coupling_size_MHz": 0.19, "highest_NQR_line_MHz": 0.147}, "H9": {"Vzz_1e21_V_per_m2": 2.67, "asymmetry": 0.08, "isotope": "2H", "quadrupole_coupling_size_MHz": 0.185, "highest_NQR_line_MHz": 0.142}, "Mn": {"Vzz_1e21_V_per_m2": -2.25, "asymmetry": 0.43, "Vzz_axis": "at 19° to its shortest bond (to O)", "isotope": "55Mn", "quadrupole_coupling_size_MHz": 17.9, "highest_NQR_line_MHz": 5.21}, "C1": {"Vzz_1e21_V_per_m2": 3.34, "asymmetry": 0.5}, "C2": {"Vzz_1e21_V_per_m2": 3.5, "asymmetry": 0.52}, "C3": {"Vzz_1e21_V_per_m2": 3.42, "asymmetry": 0.6}, "C4": {"Vzz_1e21_V_per_m2": 3.41, "asymmetry": 0.09}, "C5": {"Vzz_1e21_V_per_m2": 3.4, "asymmetry": 0.14}, "O1": {"Vzz_1e21_V_per_m2": -12.3, "asymmetry": 0.67, "isotope": "17O", "quadrupole_coupling_size_MHz": 7.63, "highest_NQR_line_MHz": 2.13}, "O2": {"Vzz_1e21_V_per_m2": -11.3, "asymmetry": 0.77, "isotope": "17O", "quadrupole_coupling_size_MHz": 6.97, "highest_NQR_line_MHz": 1.92}, "O3": {"Vzz_1e21_V_per_m2": -11.8, "asymmetry": 0.82, "isotope": "17O", "quadrupole_coupling_size_MHz": 7.28, "highest_NQR_line_MHz": 1.98}, "O4": {"Vzz_1e21_V_per_m2": -12.9, "asymmetry": 0.62, "isotope": "17O", "quadrupole_coupling_size_MHz": 8.0, "highest_NQR_line_MHz": 2.25}}}, "ground_state": {"method": "r²SCAN+rVV10", "program": "dft", "energy_above_hull_meV_per_atom": 182, "magnetic_order": "antiferromagnetic"}, "notes_on_the_results": {"notes": ["By Löwdin's projections, Mn's d orbitals hold 5.22 electrons, and dxy + dx²−y² − (dxz + dyz)/2 − dz² is −0.02, with z along the axis of Vzz. These counts move charge from anions to cations, so they compare only between sites with like neighbours, and to about 0.03 electron. A positive imbalance makes Vzz more positive, but uneven p orbitals, which aren't counted, often outweigh it.", "Where the asymmetry is near 1, Vzz's sign and axis say little.", "The remaining notes are on the crystal's structure and ground state.", "The crystal's relaxation moved far from the starting structure.", "The spins lie 7.2 Å or more apart and hardly couple, so they would be paramagnetic at all but the lowest temperatures."]}, "run_times": {"this_property": ["r²SCAN+rVV10 single point with electric field gradients (156 atoms, 40 k-points, spin-polarised): 4.8 min on 16 vCPUs (AMD EPYC).", "r²SCAN+rVV10 single point (156 atoms, 40 k-points, spin-polarised): 7.5 min on 16 vCPUs (AMD EPYC).", "Together these used 3.3 vCPU-hours."]}}